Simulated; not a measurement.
{"material": "amorphous Sb₄₃Ge₁₁Se₂₅Te₂₁", "nominal_atomic_percent": {"Ge": 11.0, "Sb": 43.0, "Se": 25.0, "Te": 21.0}, "how_its_cells_were_made": "A learned potential (a NEP) cooled 6 melts of about 100 atoms (starting temperature 1200 K) at 0.7 to 6.3 K/ps, under 0.3 GPa, and another, PET-MAD, annealed them. VASP, in r²SCAN+rVV10 without spin, then relaxed each glass's atoms and volume at 0 K. The melts were cooled under a load, which was chosen to bring six trial glasses near their measured densities. So fast a quench leaves more disorder than a real glass has, and the composition may really crystallise or unmix.", "cell": "Number 5 of 6. One cell's values scatter about the glass's.", "atoms_in_the_cell": {"Ge": 11, "Sb": 42, "Se": 25, "Te": 21}, "structure": {"method": "A learned potential's quench, last relaxed in r²SCAN+rVV10 by our DFT code.", "cubic_cell_side_angstrom": 14.683, "positions_angstrom": {"Ge": [[9.88, 8.26, 4.4], [6.59, 8.95, 2.13], [10.8, 6.67, 13.24], [2.37, 11.73, 9.57], [14.15, 8.22, 9.13], [12.43, 7.13, 7.46], [0.72, 9.38, 1.5], [5.67, 12.16, 5.16], [3.7, 2.14, 12.55], [10.45, 8.27, 0.53], [1.43, 12.31, 3.27]], "Sb": [[6.29, 13.18, 9.61], [2.61, 6.63, 6.56], [11.02, 4.82, 7.07], [4.89, 1.92, 8.76], [4.32, 4.58, 9.66], [6.49, 14.43, 14.29], [1.99, 10.03, 11.51], [2.99, 10.45, 7.31], [12.7, 11.46, 8.18], [1.98, 1.68, 9.29], [1.21, 8.39, 4.76], [5.18, 5.79, 3.72], [7.28, 0.31, 3.51], [5.28, 7.52, 6.02], [9.02, 11.71, 1.71], [12.7, 12.71, 12.14], [10.24, 1.47, 6.69], [12.6, 4.52, 3.09], [1.96, 4.57, 4.68], [4.19, 2.63, 1.62], [4.48, 10.52, 12.95], [14.08, 0.27, 11.09], [8.97, 3.05, 13.02], [14.24, 9.09, 13.76], [10.08, 13.2, 6.07], [6.65, 4.38, 11.77], [9.47, 10.27, 10.69], [6.28, 12.68, 2.01], [0.1, 1.99, 14.67], [3.61, 2.43, 5.7], [8.99, 5.89, 5.33], [7.01, 11.44, 11.79], [14.54, 3.76, 6.48], [2.99, 10.91, 1.54], [7.24, 7.21, 12.3], [2.1, 7.62, 9.99], [13.17, 12.76, 1.49], [11.23, 1.35, 10.43], [6.35, 5.52, 7.82], [14.2, 5.56, 11.8], [9.28, 4.66, 9.35], [8.51, 8.65, 8.47]], "Se": [[4.75, 4.18, 13.54], [3.69, 0.89, 3.58], [1.87, 6.49, 12.32], [13.25, 2.49, 4.54], [8.18, 9.93, 4.02], [11.36, 3.98, 10.89], [12.67, 12.91, 5.95], [11.54, 8.2, 2.71], [1.66, 4.25, 9.02], [3.77, 0.64, 0.0], [13.69, 6.58, 5.49], [1.01, 7.23, 2.42], [12.4, 1.17, 8.17], [0.11, 9.83, 7.37], [9.3, 5.18, 14.44], [8.75, 1.73, 8.76], [8.32, 9.41, 0.28], [14.67, 3.03, 12.24], [0.26, 14.31, 2.84], [7.26, 6.59, 2.41], [6.79, 14.21, 5.93], [14.2, 10.75, 3.24], [3.78, 13.45, 10.41], [9.99, 7.17, 10.01], [12.97, 9.5, 10.69]], "Te": [[9.1, 12.98, 13.55], [11.03, 9.31, 6.58], [6.04, 1.16, 11.34], [4.95, 7.92, 13.87], [0.3, 12.29, 14.0], [0.22, 13.18, 8.95], [13.33, 6.31, 14.41], [5.86, 11.0, 7.69], [1.71, 3.96, 1.1], [5.97, 7.84, 9.81], [11.56, 14.51, 14.02], [11.78, 10.33, 14.32], [9.81, 4.1, 3.36], [6.35, 3.67, 5.2], [2.81, 12.76, 5.64], [7.66, 2.07, 0.7], [12.2, 2.79, 0.85], [3.88, 9.44, 3.74], [10.07, 14.26, 3.36], [10.12, 12.75, 9.53], [1.07, 1.13, 6.62]]}}, "density": {"method": "The volume that VASP's r²SCAN+rVV10 gave after the learned potential's quench.", "known_error": "It was about 4% under the measured density in 32 chalcogenide glasses and films.", "g_per_cm3": 5.54}, "thermal_conductivity": {"method": "Calculated by the harmonic theory of Allen and Feldman, in r²SCAN+rVV10 without spin, by our plane-wave PAW DFT code. That relaxed the cell's atoms again at its volume, to 0.003 eV/Å, and found its force constants by perturbation theory, at 300 eV and Γ. They were interpolated to 4×4×4 wavevectors, with the long-ranged forces of the Born charges. A mode's diffusivity sums its couplings to the others by the heat flux, and we gave that sum's delta function a Gaussian's standard deviation of 0.31 meV, which is four spacings of the lower half of the modes. The modes have Bose–Einstein statistics, and the structure is frozen at every temperature. Anharmonicity, the long free paths of sound waves, any electrons' heat and a film's interfaces are left out.", "known_error": "It usually reads low, and it failed its check on changes. For about 35 chalcogenide glasses and films at room temperature, it gave a median of about 0.75 of the measured value, and 0.6 to 1.15 for eight in ten. Most bulk selenides read about 0.7, as did Ge₂Sb₂Te₅, the best-measured film, while one laboratory's films and two Te-rich glasses mostly read high. It followed the changes among bulk Ge–Ga–Se glasses, but among like tellurides it did worse than assuming none. Other temperatures are unchecked, and many such glasses soften or crystallise below 600 K.", "at_300_k_w_per_m_k": 0.158, "along_x_y_and_z_at_300_k_w_per_m_k": [0.156, 0.156, 0.162], "by_temperature_w_per_m_k": {"100 K": 0.147, "150 K": 0.154, "200 K": 0.156, "250 K": 0.157, "300 K": 0.158, "400 K": 0.159, "500 K": 0.159, "600 K": 0.159}}, "dielectric_response": {"method": "Perturbation theory in r²SCAN+rVV10 by our DFT code, on one shifted k-point, with the ions' part from the harmonic modes at Γ. One soft mode can dominate that part in a cell.", "known_error": "These weren't checked against measurements, and defect levels in a quenched cell's gap can inflate them. In 99 chalcogenide cells the electronic constant was a median 6% above that of a method in VASP, and the static one 9%. In this cell, the program warned that the k-points may be too few for this response.", "electronic_dielectric_constant": 19.5, "static_dielectric_constant": 43.2, "mean_born_charges_e": {"Ge": 2.04, "Sb": 2.0, "Se": -2.46, "Te": -2.13}}, "notes_on_the_results": {"remarks": ["1 of the 6 melts showed Bragg peaks at first, and ended amorphous only when cooled again, faster."]}, "run_times": ["r²SCAN+rVV10 relaxation, perturbation theory with a field and Allen–Feldman sums in our DFT code (99 atoms): 1,304 s on 16 vCPUs (AMD EPYC)."]}